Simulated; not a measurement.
{"formula": "LiAsSe2", "space_group": "P1", "property": "orbital make-up of the electronic states", "method": {"name": "r²SCAN, with Löwdin's projections of the states", "program": "our DFT code", "known_error": "In our tests on 61 crystals, our DFT code and VASP agreed within 0.05 eV on a centre and 1 point on a share nine times in ten, but another choice of orbitals often changes a share by 10 to 60% of itself, and typically moves a centre by 0.1 eV, or by 0.3 for an early metal's d and 0.7 for a metal's p."}, "notes": ["Our DFT code projects the states on free atoms' orbitals, made orthogonal by Löwdin's method, and our own script averages over energy, so counts and shares are approximate.", "A shell's centre is the mean energy of the middle 80% of its filled states, over all its element's atoms, and its marks are the means around their 10% and 90% points. Its count includes its share of the bonds, so a formally empty shell has one too.", "Energies are from the valence-band top, and states are counted down to −17 eV. A shell may have gaps between its marks, so its centre is a mean and needn't be a level. Weight in a distant band can pull a mark far out, and the centre too.", "The shares of the highest filled and the lowest empty state are means over any states that are degenerate with them. Those within 0.3 eV can differ, since a flatter band nearby can outweigh that state.", "The rest of the states lies in shells that aren't named, such as most elements' outer s, or in no orbital, as between the atoms. Most metals' empty p shells aren't projected on, so their neighbours' counts and shares take in part of that weight.", "These states are calculated without spin–orbit coupling, which would split Se 4p."], "caution": "The crystal's structure or ground state is in some doubt; see the notes after the results.", "values": {"filled_shells": {"As 4s": {"electrons_per_atom": 1.8, "centre_eV": -10.47, "lower_mark_eV": -14.7, "upper_mark_eV": -3.0}, "As 4p": {"electrons_per_atom": 2.8, "centre_eV": null, "lower_mark_eV": null, "upper_mark_eV": -1.5}, "Se 4p": {"electrons_per_atom": 4.6, "centre_eV": -2.44, "lower_mark_eV": -5.6, "upper_mark_eV": -0.7}}, "shares_within_0.3_eV_of_the_valence_band_top_percent": {"Se 4p": 74, "As 4p": 12, "As 4s": 11, "the rest": 3}, "shares_within_0.3_eV_of_the_conduction_band_bottom_percent": {"As 4p": 46, "Se 4p": 34, "As 4s": 7, "the rest": 12}, "shares_of_the_highest_filled_state_percent": {"Se 4p": 71, "As 4s": 14, "As 4p": 13, "the rest": 2}, "shares_of_the_lowest_empty_state_percent": {"As 4p": 45, "Se 4p": 34, "As 4s": 8, "the rest": 13}}, "structure": {"cell": {"a": 5.546, "b": 5.603, "c": 6.732, "alpha": 112.16, "beta": 109.68, "gamma": 91.45}, "sites": [["Li", "1a", 0, 0, 0], ["Li", "1a", 0.2525, 0.7535, 0.4938], ["As", "1a", 0.5168, 0.4265, 0.9747], ["As", "1a", 0.7827, 0.2679, 0.4894], ["Se", "1a", 0.1913, 0.2281, 0.4514], ["Se", "1a", 0.4719, 0.9928, 0.9451], ["Se", "1a", 0.7125, 0.6619, 0.4138], ["Se", "1a", 0.9362, 0.4767, 0.9233]], "relaxed_in": "r²SCAN", "starting_structure": "a calculated one from the Alexandria database"}, "ground_state": {"method": "r²SCAN", "program": "our DFT code", "energy_above_hull_meV_per_atom": 12, "magnetic_order": "none"}, "notes_on_the_results": {"notes": ["Part of As 4p lies far down, among the s bands, which pull its lower mark down to −10.9 eV, and can pull its centre too, which comes out at −4.25 eV, so neither is given as a value.", "The remaining notes are on the crystal's structure and ground state.", "The crystal lies 12 meV per atom above another structure of this formula, a measured one (COD 4102046) in space group Cc.", "At its size, the gap in r²SCAN is typically 20 to 40% too narrow, by our tests, and can be under half the real one."]}, "run_times": {"this_property": ["Our DFT code, r²SCAN single point with density of states (8 atoms, 5×5×5 k-mesh, 1,210-point k-mesh for the density of states): 75 s on 16 vCPUs (Intel Xeon)."]}}